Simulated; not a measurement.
{"formula": "Y2RuGa8", "space_group": "P4/mmm", "property": "orbital make-up of the electronic states", "method": {"name": "r²SCAN, with Löwdin's projections of the states", "program": "our DFT code", "known_error": "In our tests on 61 crystals, our DFT code and VASP agreed within 0.05 eV on a centre and 1 point on a share nine times in ten, but another choice of orbitals often changes a share by 10 to 60% of itself, and typically moves a centre by 0.1 eV, or by 0.3 for an early metal's d and 0.7 for a metal's p."}, "notes": ["Our DFT code projects the states on free atoms' orbitals, made orthogonal by Löwdin's method, and our own script averages over energy, so counts and shares are approximate.", "A shell's centre is the mean energy of the middle 80% of its filled states, over all its element's atoms, and its marks are the means around their 10% and 90% points. Its count includes its share of the bonds, so a formally empty shell has one too.", "Energies are from the Fermi level, and states are counted down to −12 eV, or −17 for Y 4d, Ga 4s and Ga 4p. A shell may have gaps between its marks, so its centre is a mean and needn't be a level. Weight in a distant band can pull a mark far out, and the centre too.", "Densities of states are of both spins, and are converged to about 5%, except beside narrow peaks and in dips. Those at the Fermi level are averaged over about 0.1 eV, so beside a steep edge they take in its tail.", "The rest of the states lies in shells that aren't named, such as most elements' outer s, or in no orbital, as between the atoms. Most metals' empty p shells aren't projected on, so their neighbours' counts and shares take in part of that weight.", "The d shell of Y is wide enough to take in part of the neighbours' states, so its weight in the filled states and at the Fermi level can be too high."], "structure": {"cell": {"a": 4.259, "c": 11.164}, "sites": [["Y", "2g", 0, 0, 0.3081], ["Ru", "1a", 0, 0, 0], ["Ga", "2e", 0, 0.5, 0.5], ["Ga", "2h", 0.5, 0.5, 0.3051], ["Ga", "4i", 0, 0.5, 0.1199]], "relaxed_in": "r²SCAN", "starting_structure": "a calculated one from the Alexandria database"}, "values": {"filled_shells": {"Y 4d": {"electrons_per_atom": 2.5, "centre_eV": -2.71, "lower_mark_eV": -6.8, "upper_mark_eV": -0.5}, "Ru 4d": {"electrons_per_atom": 7.5, "centre_eV": -2.43, "lower_mark_eV": -4.9, "upper_mark_eV": -0.8}, "Ga 4s": {"electrons_per_atom": 1.1, "centre_eV": -6.34, "lower_mark_eV": -9.2, "upper_mark_eV": -2.8}, "Ga 4p": {"electrons_per_atom": 1.9, "centre_eV": -3.35, "lower_mark_eV": -7.9, "upper_mark_eV": -0.8}}, "states_at_the_fermi_level_per_eV_per_atom": 0.27, "mean_states_per_eV_per_atom_in_ranges_from_the_fermi_level": {"−1.5 to 0 eV": 0.47, "−0.3 to 0 eV": 0.31, "0 to 0.3 eV": 0.33, "0 to 1.5 eV": 0.36}, "shares_at_the_fermi_level_percent": {"Ga 4p": 49, "Y 4d": 21, "Ru 4d": 15, "Ga 4s": 12, "the rest": 3}, "states_at_the_fermi_level_per_eV_per_atom_of_its_element": {"Y 4d": 0.32, "Ru 4d": 0.45, "Ga 4s": 0.044, "Ga 4p": 0.18}}, "ground_state": {"method": "r²SCAN", "program": "our DFT code", "energy_above_hull_meV_per_atom": 45, "magnetic_order": "none"}, "notes_on_the_results": {"notes": ["Within 1.5 eV of the Fermi level the density of states, per eV and atom and averaged over about 0.1 eV, is highest (0.70) at the lower end of that range. Within 1.5 eV of the Fermi level it is lowest (0.27) at the Fermi level."]}, "run_times": {"this_property": ["Our DFT code, r²SCAN single point with density of states (11 atoms, 256 k-points, 1,536-point k-mesh for the density of states): 23 s on 16 vCPUs (AMD EPYC)."]}}